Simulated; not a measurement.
{"formula": "CoVSe4", "space_group": "Cm", "property": "electric field gradients and quadrupole couplings", "method": {"name": "r²SCAN+rVV10", "program": "dft", "known_error": "In our tests on 74 crystals, 83 quadrupole couplings of various elements lay typically 10% from the measured ones, and within 25% four times in five, though small ones can be far off."}, "notes": ["The gradients are for atoms at rest. Vzz is the tensor's principal value of largest size. A coupling is the size of eQVzz/h, for the isotope's tabulated quadrupole moment Q (Stone, IAEA, INDC(NDS)-0833, 2021). A site's number counts its element's sites in the structure's order."], "caution": "Some of these results are doubtful; see the notes after them.", "structure": {"cell": {"a": 12.824, "b": 3.383, "c": 5.762, "beta": 112.27}, "sites": [["Co", "2a", 0, 0, 0], ["V", "2a", 0.4926, 0, 0.5835], ["Se", "2a", 0.1015, 0, 0.4436], ["Se", "2a", 0.3958, 0, 0.1014], ["Se", "2a", 0.6316, 0, 0.9804], ["Se", "2a", 0.8581, 0, 0.5891]], "relaxed_in": "r²SCAN+rVV10", "starting_structure": "a calculated one from the Alexandria database"}, "values": {"sites": {"Co": {"Vzz_1e21_V_per_m2": 1.07, "asymmetry": 0.54, "isotope": "59Co", "quadrupole_coupling_size_MHz": 10.9, "highest_NQR_line_MHz": 2.26}, "V": {"Vzz_1e21_V_per_m2": -4.57, "asymmetry": 0.73, "Vzz_axis": "at 24° to its shortest bond (to Se)", "isotope": "51V", "quadrupole_coupling_size_MHz": 5.74, "highest_NQR_line_MHz": 1.16}, "Se1": {"Vzz_1e21_V_per_m2": 11.4, "asymmetry": 0.72}, "Se2": {"Vzz_1e21_V_per_m2": -11.4, "asymmetry": 0.88}, "Se3": {"Vzz_1e21_V_per_m2": -19.2, "asymmetry": 0.07}, "Se4": {"Vzz_1e21_V_per_m2": 15.0, "asymmetry": 0.37}}}, "ground_state": {"method": "r²SCAN+rVV10", "program": "dft", "energy_above_hull_meV_per_atom": 31, "magnetic_order": "none"}, "notes_on_the_results": {"notes": ["By Löwdin's projections, V's d orbitals hold 3.85 electrons, and dxy + dx²−y² − (dxz + dyz)/2 − dz² is −0.19, with z along the axis of Vzz. These counts move charge from anions to cations, so they compare only between sites with like neighbours, and to about 0.03 electron. A positive imbalance makes Vzz more positive, but uneven p orbitals, which aren't counted, often outweigh it.", "At Co, Se1, Se2, Se3 and Se4, a coarser mesh of k-points may change the gradient by up to a quarter, or by 0.04 × 10²¹ V/m² where it is small.", "Where the asymmetry is near 1, Vzz's sign and axis say little.", "The remaining notes are on the crystal's structure and ground state.", "The crystal's relaxation began in space group P1 with 6 atoms in the primitive cell, and ended within 0.03 Å of the higher symmetry of space group Cm."]}, "run_times": {"this_property": ["r²SCAN+rVV10 single point with electric field gradients, 2 runs (6 atoms): 56 s (1,728 k-points) and 1.7 min (3,744 k-points) on 16 vCPUs (AMD EPYC).", "r²SCAN+rVV10 single point (6 atoms, 840 k-points): 39 s on 16 vCPUs (AMD EPYC).", "Together these used 53 vCPU-minutes."]}}